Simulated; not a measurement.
{"step": "ScCp2Cl* → ScCp2* + Cl*", "covered_by": "H*, 21 in the cell, or 10.3 a nm²", "abbreviations": {"Cp": "cyclopentadienyl, C5H5"}, "face": "Al₃Sc(111)", "about": "Part of a network of reactions for the thermal atomic layer deposition of Al3Sc on itself. The slab was cut from the crystal at rev-vdW-DF2's lattice (a = 4.094 Å), and is 7.3 Å thick, with its lowest 50% of atoms held and Al and Sc outermost. In rev-vdW-DF2 it had the lowest surface energy of 9 endings of 5 low-index faces that aren't polar, each in its smallest cell, at chemical potentials midway between those of the film's equilibria with its two neighbouring solids. In rev-vdW-DF2's tests of this slab with Cl, CO and an adatom, a finer k-mesh than the energies' moved an energy of adsorption by up to 0.03 eV (2.3%), a wider cell (where the site was the same) by 0.04 eV (2.8%), and more held layers by 0.11 eV (7.6%), where the percentages are of those energies' mean size.", "method": "Plane-wave PAW DFT in our DFT code. rev-vdW-DF2 made the structures and vibrations, from starts that learned potentials proposed, and r²SCAN+rVV10, optB88-vdW and RPBE are single points on those structures. optB88-vdW is close kin to rev-vdW-DF2, so their agreement shows little. RPBE has no dispersion, so it binds large fragments too weakly, to the slab and to each other. A star marks what is adsorbed. Energies are electronic, with no zero-point energy unless they say so. PET-MAD ran with D3 dispersion. The slab is Al84Sc28, with its lowest 56 atoms held, in a cell of 2.03 nm² by 27.5 Å, with a dipole correction. Its k-mesh is 2×2 shifted for structures and 2×2 shifted for energies, which are extrapolated from a Gaussian smearing of 0.2 eV. Each energy had a search for lower electronic states. rev-vdW-DF2's also tested for a magnet, and the other methods have spin only where it found one. In a bond or a structure the slab's atoms are marked (s) and the layer's (l), and z is from the slab's highest atom under the layer alone. Atoms count as bonded within 1.22 times the sum of their covalent radii plus 0.1 Å, and hollows of different stacking aren't told apart. Wavenumbers are with the slab held still, so by the reduced mass the stretch of a bond to one of its atoms is too low, by up to about half where that atom is much the lighter. The layer is held still too, so the stretch of a heavy atom's bond to one of its light atoms can be several times too low. The layer's copies are spectators, and whatever the equation names is added to them. Every structure has that same count, which stay whole on the slab but are arranged anew, and its energy is taken against the layer alone, as its own search arranged it, which needn't be the lowest way. What is added can squeeze the spectators into the rest of a small cell, which can cost more than on a wide face at this coverage. Only a metal atom that is added, bare or in a complex, may bond to spectators, and not if one of its ligands is their like. Any other bond to one counts as another species, and so as another step. Whether such a layer would form, or last at a process's temperature, isn't tested here. Each reactant and product is at its lowest found, in a cell of its own with the whole layer. But ScCp2Cl* was sought by landing the free molecule, so a lower form may lie behind a barrier. A path may pass through such a form, and the values still count from the given one.", "the_layer_alone_in_rev-vdW-DF2": {"copies_by_their_bonds": {"H to 2 Al and 1 Sc": 21}}, "search": "The learned potential PET-MAD began 18 scans and 40 guesses with the bonds half made, tried tops in 96 further arrangements of the spectators, and refined the lowest. DFT tried 3 of its lowest paths, and a lower one may exist. Moves between sites, of the spectators too, are taken to be faster than the step.", "known_errors": ["Against 15 barriers of small molecules on Ru, Rh, Ir and NiAl, derived from measurements (three are those of functionals that match molecular beams, one of them RPBE), the mean absolute error was 0.41 eV (46% of the mean size) in rev-vdW-DF2, 0.50 (55%) in r²SCAN+rVV10, 0.35 (39%) in optB88-vdW and 0.16 (18%) in RPBE. On average rev-vdW-DF2 put the 7 from the gas 0.56 eV (77%) too low, the 5 splittings on the surface 0.29 eV (31%) too low and the 3 recombinations 0.28 eV (22%) too high. In rev-vdW-DF2, 29 differences between them of over 0.2 eV (0.87 on average) were 58% off, and 86% had the right sign. So rev-vdW-DF2 missed our pass mark (0.2 eV and 25%, with differences under 50% off and 85% right in sign). RPBE met it. Trends between faces are barely tested. No measured case had a halogen, a precursor or a large ligand, or was on Mo or a silicide.", "In all 26 whole reactions that were checked against tabulated enthalpies (of metal halides, carbonyls and RuO₄), all four methods put the way from the gaseous precursor to the film too far uphill, by a mean 1.6 to 1.9 eV a molecule (47% to 57% of the mean size). Their spread doesn't show this error, and how it's shared among the steps is unknown.", "That check is of clean faces. Among spectators only two values were checked, water's binding among O on Ru and CO's barrier to burning among O on Rh (with 0.44 of a layer, against the measured 0.5), and the mean absolute error was 0.18 eV (20% of the mean size) in rev-vdW-DF2, 0.33 (37%) in r²SCAN+rVV10, 0.18 (21%) in optB88-vdW and 0.27 (30%) in RPBE. These are too few for a pass.", "A lower arrangement may exist. A fragment that is no step's reactant has seldom had such a start.", "Of 161 random states and tops on covered faces, a search twice as long from another seed found one lower by over 0.1 eV for 29 (18%), by 1.12 eV at most, and only a higher one for 25. It found one for 1 of the 2 that had none.", "In 14 random cases with no spin in the narrower cells, VASP's r²SCAN+rVV10 gave the saddles' heights over their two ends within 0.008 eV of this program's on average (1.0% of their mean size), and 0.04 eV at worst."], "outcome": "The top is a saddle that was converged on DFT's forces, with a negative curvature along its mode. DFT relaxations from its two sides gave the structures before and after it. Those could stop at 0.05 eV/Å, so either may be a shelf and no true minimum.", "top_above_the_reactants_eV": {"covered": {"rev-vdW-DF2": 0.57, "r²SCAN+rVV10": 0.69, "optB88-vdW": 0.57, "RPBE": 0.76, "range": "0.19 eV, 29% of their mean size (0.12 eV without RPBE)"}, "clean": {"rev-vdW-DF2": 0.23, "r²SCAN+rVV10": 0.25, "optB88-vdW": 0.29, "RPBE": 0.49}}, "top_above_the_free_molecule_eV": {"covered": {"rev-vdW-DF2": -0.58, "r²SCAN+rVV10": -0.46, "optB88-vdW": -0.79, "RPBE": 0.92, "range": "1.71 eV, 249% of their mean size (0.33 eV without RPBE)", "signs": "differ, but only by RPBE's"}, "clean": {"rev-vdW-DF2": -1.17, "r²SCAN+rVV10": -1.16, "optB88-vdW": -1.22, "RPBE": 0.32}}, "rise_of_the_top_from_the_clean_face_eV": {"rev-vdW-DF2": 0.58, "r²SCAN+rVV10": 0.7, "optB88-vdW": 0.43, "RPBE": 0.59, "range": "0.27 eV, 47% of their mean size (0.27 eV without RPBE)", "signs": "agree"}, "rates": {"about": "By transition-state theory, at kT/h over the highest in free energy of the top and the two sides, with no tunnelling, diffusion or count of equivalent paths. Where two fragments meet, a constant is per site, and is to be multiplied by both coverages. The adsorbate's atoms vibrate harmonically on a rigid slab, with imaginary modes and those under 50 cm⁻¹ raised to that, which understates the entropy of what is loosely bound. They leave out the layer's own vibrations and the entropy of its arrangements. The products apart have no energy here, so no rise to them is counted.", "°C": [200, 300, 400], "forward": {"rev-vdW-DF2_zero_point_change_to_the_top_eV": -0.01, "rev-vdW-DF2_prefactor_over_the_top_at_300_°C_per_s": "2.7e+12", "log10_rate_constant_per_s": {"rev-vdW-DF2": [6.5, 7.5, 8.3], "r²SCAN+rVV10": [5.1, 6.4, 7.3], "optB88-vdW": [6.5, 7.5, 8.3], "RPBE": [4.4, 5.8, 6.8], "range": [2.1, 1.7, 1.5], "range_without_RPBE": [1.4, 1.1, 1.0]}}, "from_the_gas": {"about": "Of an ideal gas that is trapped at every collision, and then either leaves or takes this step, on 15 sites a nm². It assumes a free way to where the path begins, which may be a ready hole in the layer, so the real chance may be orders of magnitude lower.", "collisions_per_site_and_s_at_10_Pa": [5600.0, 5100.0, 4700.0], "log10_chance_per_collision_if_the_way_in_is_free": {"rev-vdW-DF2": [-0.3, -0.9, -1.5], "r²SCAN+rVV10": [-1.3, -2.0, -2.4], "optB88-vdW": [0.0, 0.0, -0.3], "RPBE": [-15.9, -14.0, -12.7], "range": [15.9, 14.0, 12.4], "range_without_RPBE": [1.3, 2.0, 2.1]}}}, "in_rev-vdW-DF2": {"apart": {"ScCp2Cl*": "Cl to 1 Sc; Sc to a spectator's H"}, "along_the_path": {"before": {"eV_against_the_top_on_the_structures_mesh": -0.52, "parting_Sc1–Cl22_Å": 2.62, "bonded": "Cl to 1 Al; Sc to a spectator's H"}, "top": {"eV_against_the_top_on_the_structures_mesh": 0.0, "parting_Sc1–Cl22_Å": 3.32, "bonded": "Sc to 1 Sc; Cl to 1 Al and 1 Sc; Sc to a spectator's H"}, "after": {"eV_against_the_top_on_the_structures_mesh": -0.3, "parting_Sc1–Cl22_Å": 4.87, "bonded": "Sc to 1 Sc; Cl to 1 Al and 1 Sc; Sc to a spectator's H (×2)"}}, "at_the_top": {"bonds_to_the_slab_Å": {"Sc1–Sc(s)": [3.47], "Cl22–Al(s)": [2.37], "Cl22–Sc(s)": [3.1]}, "own_bonds_Å": {"Sc1–C2": 2.48, "Sc1–C4": 2.48, "C2–C4": 1.42, "Sc1–C6": 2.47, "C4–C6": 1.42, "Sc1–C8": 2.48, "C6–C8": 1.42, "Sc1–C10": 2.49, "C2–C10": 1.42, "C8–C10": 1.41, "Sc1–C12": 2.47, "Sc1–C14": 2.48, "C12–C14": 1.42, "Sc1–C16": 2.49, "C14–C16": 1.42, "Sc1–C18": 2.48, "C16–C18": 1.42, "Sc1–C20": 2.5, "C12–C20": 1.42, "C18–C20": 1.42}, "bader_charge_e": -0.24, "bader_charges_e": {"Sc1": 1.68, "C2": -0.17, "C4": -0.16, "C6": -0.14, "C8": -0.14, "C10": -0.15, "C12": -0.16, "C14": -0.15, "C16": -0.17, "C18": -0.16, "C20": -0.11, "Cl22": -0.83}, "work_function_eV": {"the_layer_alone": 4.1, "with_it": 3.76}, "wavenumbers_cm-1": "58i 39 51 52 65 88 91 99 102 113 190 194 235 243 248 293 332 385 597 599 600 604 741 763 768 781 790 800 829 831 833 836 863 865 884 896 1002 1005 1006 1015 1043 1053 1056 1057 1127 1129 1242 1245 1355 1357 1361 1362 1424 1425 1429 1430 3116 3116 3127 3129 3133 3137 3142 3147 3151 3155", "to_the_nearest_spectators_Å": ["Sc1–H(l) 2.12", "H17–H(l) 2.22", "H3–H(l) 2.29"], "structure_Å": "Sc1 0.00 0.00 3.32; C2 -2.08 -1.35 3.18; H3 -2.62 -1.46 2.25; C4 -1.05 -2.22 3.64; H5 -0.66 -3.08 3.11; C6 -0.66 -1.77 4.92; H7 0.11 -2.22 5.55; C8 -1.44 -0.62 5.25; H9 -1.38 -0.05 6.16; C10 -2.31 -0.36 4.16; H11 -3.03 0.45 4.09; C12 0.93 1.78 4.76; H13 0.24 2.52 5.18; C14 1.60 1.88 3.52; H15 1.53 2.72 2.83; C16 2.38 0.71 3.35; H17 3.05 0.48 2.52; C18 2.19 -0.12 4.48; H19 2.65 -1.09 4.65; C20 1.32 0.56 5.37; H21 0.99 0.20 6.34; Cl22 -1.70 2.67 2.31; Sc(s) 1.23 0.37 0.10; Sc(s) -3.21 4.23 0.10; Al(s) -0.88 2.39 0.11; H(l) -0.43 0.38 1.28; H(l) 2.46 1.87 0.89; H(l) -3.87 0.17 1.22"}}, "notes": ["In RPBE the reactant lies above the free molecule at this structure, so barriers and rates from that state mean little there."], "doubts": ["The barrier to getting through the layer from the gas has no estimate here, and may be what limits this step."], "run_times": ["a search for a fragment's layers with the learned potential PET-MAD (160 atoms): 3,886 s on 16 vCPUs (AMD EPYC).", "anneals by molecular dynamics, and relaxations with a learned potential, and not DFT (133 atoms): 41 s on one shared H100.", "relaxations with a learned potential, and not DFT (133 atoms): 2 s on one shared H100.", "rev-vdW-DF2 relaxation of a slab in our DFT code, 4 runs (133 atoms): 80 to 128 s each on 16 vCPUs (AMD EPYC, Intel Xeon).", "rev-vdW-DF2 single point on a slab in our DFT code, with a search for lower electronic states, 4 runs (133 to 155 atoms): 42 to 388 s each on 16 vCPUs (AMD EPYC, Intel Xeon).", "a search for a fragment's poses with the learned potential PET-MAD (134 atoms): 1,449 s on 16 vCPUs (Intel Xeon).", "a search for a step's saddles with the learned potential PET-MAD, 2 runs (134 to 155 atoms): 1,170 to 2,927 s each on 16 vCPUs (Intel Xeon).", "a search for a fragment's poses among spectators with the learned potential PET-MAD (155 atoms): 817 s on 16 vCPUs (Intel Xeon).", "rev-vdW-DF2 search for a saddle and its ends in our DFT code, with the learned potential PET-MAD choosing the steps (155 atoms): 5,850 s on 16 vCPUs (Intel Xeon).", "r²SCAN+rVV10 single point on a slab in our DFT code, with a search for lower electronic states, 2 runs (133 to 155 atoms): 164 to 287 s each on 16 vCPUs (AMD EPYC, Intel Xeon).", "optB88-vdW single point on a slab in our DFT code, with a search for lower electronic states, 2 runs (133 to 155 atoms): 39 to 78 s each on 16 vCPUs (AMD EPYC, Intel Xeon).", "RPBE single point on a slab in our DFT code, with a search for lower electronic states, 2 runs (133 to 155 atoms): 30 to 32 s each on 16 vCPUs (AMD EPYC).", "rev-vdW-DF2 force constants of an adsorbate by finite differences in our DFT code, 4 runs (155 atoms): 1,192 to 2,142 s each on 16 vCPUs (Intel Xeon)."]}